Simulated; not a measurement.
{"formula": "YMnFeO5", "space_group": "Pbam", "property": "effective masses", "method": {"name": "r²SCAN+U without spin–orbit coupling or phonons, as the bare bands' conductivity masses, averaged over each edge's carriers at 300 K", "program": "The DFT code and BoltzTraP2 26.3.1", "known_error": "We have no test on magnets, whose masses depend strongly on the functional and the U."}, "notes": ["A carrier's mass is the harmonic mean over directions.", "The distance to the next band is the least at one k-point, among the states within 0.1 eV of the edge.", "A density-of-states mass is that of one band with both spins which would hold as many carriers.", "The moments are held in their order, which a real crystal may have lost at 300 K. Another order, even of nearly the same energy, can halve or double a heavy mass.", "These masses can depend strongly on the U, and with the same U two codes differed by a quarter in one of our tests. Real carriers in such a crystal may hop as small polarons, which are left out.", "Coordinates of k are in the reciprocal axes of the conventional cell.", "The remaining notes are on the crystal's structure and ground state.", "In our tests on oxides, the gap in r²SCAN with a U missed measured ones by 0.5 eV on average, and was about as often too wide as too narrow.", "r²SCAN+U can choose the wrong magnetic order, or give one to a crystal that really has none."], "caution": "Some of these results are doubtful; see the notes after them.", "structure": {"cell": {"a": 7.28, "b": 8.53, "c": 5.704}, "sites": [["Y", "4g", 0.1333, 0.3312, 0], ["Mn", "4e", 0, 0, 0.2502], ["Fe", "4h", 0.1092, 0.6465, 0.5], ["O", "4f", 0, 0.5, 0.2656], ["O", "4g", 0.1602, 0.0575, 0], ["O", "4h", 0.1495, 0.0686, 0.5], ["O", "8i", 0.1049, 0.7977, 0.2409]], "relaxed_in": "r²SCAN+U (U = 1.7 eV on Mn and 2.5 eV on Fe)", "starting_structure": "a calculated one from the Materials Project"}, "values": {"electron_mass_mₑ": 2.4, "electron_masses_by_direction_mₑ": {"along b": 1.6, "along a": 2.2, "along c": 6.8}, "electron_density_of_states_mass_mₑ": 4.6, "effective_density_of_conduction_states_at_300_K_per_cm3": 2.5e+20, "conduction_bottom_at": "zone-boundary point k = (0.5, 0, 0)", "distance_to_the_next_conduction_band_of_its_spin_eV": 0.0, "distance_to_the_conduction_bottom_of_the_other_spin_eV": 0.54, "hole_mass_mₑ": 1.3, "hole_masses_by_direction_mₑ": {"along b": 0.59, "along c": 2.4, "along a": 4.0}, "hole_density_of_states_mass_mₑ": 1.0, "effective_density_of_valence_states_at_300_K_per_cm3": 2.6e+19, "valence_top_at": "zone-boundary point k = (0, 0, 0.5)", "distance_to_the_next_valence_band_of_its_spin_eV": 0.15, "distance_to_the_valence_top_of_the_other_spin_eV": 0.81}, "ground_state": {"method": "r²SCAN+U", "program": "dft", "energy_above_hull_meV_per_atom": 0, "magnetic_order": "ferrimagnetic"}, "notes_on_the_results": {"notes": ["Two bands of one spin meet at the conduction bottom.", "HSE06 puts the conduction bottom near k = (0.48, 0.03, 0.5), so the electrons' masses may differ from these.", "The gap of these bands, 1.39 eV, is well under HSE06's, 2.41, but HSE06 can overstate the gaps of such compounds, so either may be the nearer."]}, "run_times": {"this_property": ["r²SCAN+U single point with band energies, 6 runs (32 atoms, 120 k-points, spin-polarised): from 41 s (bands at 36 k-points) to 1.9 min (bands at 320 k-points) on 16 vCPUs (AMD EPYC), summing to 7.8 min.", "BoltzTraP2, band interpolation and Boltzmann transport (32 atoms, 10 bands, 526 irreducible k-points): 17 s on 4 vCPUs (AMD EPYC).", "Together these used 2.1 vCPU-hours."]}}